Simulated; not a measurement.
{"formula": "Ba2HCl2F", "space_group": "P4/nmm", "property": "refractive index and optical absorption", "method": {"name": "r²SCAN by independent particles, moved to HSE06's gap, without excitons, local fields, phonons or spin–orbit coupling", "program": "dft", "known_error": "In our tests on 54 crystals with direct gaps over 1.2 eV, it missed the refractive index measured below the gap by 3% on average, while Abbe numbers were about a quarter too high, and absorption near the edge was often only half the measured."}, "notes": ["The onsets rest on HSE06's gap, which is too narrow in such halides, and leave out excitons, which lower a real edge and so take back part of that error. In our tests on five, that gap lay from 1.5 eV under the measured edge of absorption to 0.3 above it.", "The remaining notes are on the crystal's structure and ground state.", "The gap of a halide in r²SCAN is typically 25 to 35% too narrow, by our tests."], "structure": {"origin_choice": 2, "cell": {"a": 4.403, "c": 14.471}, "sites": [["Ba", "2c", 0.25, 0.25, 0.1036], ["Ba", "2c", 0.25, 0.25, 0.6021], ["H", "2a", 0.75, 0.25, 0], ["Cl", "2c", 0.25, 0.25, 0.3254], ["Cl", "2c", 0.25, 0.25, 0.8264], ["F", "2b", 0.75, 0.25, 0.5]], "relaxed_in": "r²SCAN", "starting_structure": "a calculated one, made by putting other elements into a structure from the Materials Project or the Crystallography Open Database and relaxing it with the learned potential PET-OMat"}, "values": {"refractive_index_at_long_wavelengths": 1.76, "electronic_permittivity": 3.09, "refractive_index_at_589_nm": 1.79, "refractive_index_at_589_nm_by_polarisation": {"across c": 1.79, "along c": 1.78}, "birefringence_at_long_wavelengths": 0.007, "birefringence_at_589_nm": 0.007, "abbe_number": 40, "onset_of_direct_absorption_at_1_per_μm_eV": 5.15, "onset_above_band_gap_eV": 0.28, "onset_of_direct_absorption_at_10_per_μm_eV": 6.02, "direct_absorption_at_589_nm_per_μm": 0, "efficiency_of_an_ideal_solar_cell_0.5_μm_thick_by_direct_absorption_percent": 0.0}, "ground_state": {"method": "r²SCAN", "program": "dft", "energy_above_hull_meV_per_atom": 0, "magnetic_order": "none"}, "notes_on_the_results": {"notes": ["Every transition is moved up by 0.77 eV, which makes the least direct gap 5.01 eV, as in HSE06. The band gap in HSE06 is 4.87 eV, and without phonons nothing is absorbed between the two.", "The transition across r²SCAN's least direct gap, at Z, is forbidden or nearly so: its Kane energy 2|p|²/m is under 0.01 eV. The first transition at that point whose mean Kane energy is 1 eV or more lies 0.95 eV higher.", "Some polarisation reaches 1 per μm at 5.12 eV, and at 5.89 eV all of them do, a spread of 0.77 eV. By axis, it is first reached at 5.89 eV across c and 5.12 eV along c.", "Up to 12 eV, the mean ε₂, smoothed by 0.1 eV, has peaks of 3.3 at 6.5 eV, 5.5 at 9.0 eV and 4.7 at 10.3 eV."]}, "run_times": {"this_property": ["HSE06 single point with band energies (12 atoms, 18 k-points, bands at 5 k-points): 9 s on 16 vCPUs (AMD EPYC).", "r²SCAN single point with independent-particle optics (12 atoms, 64 k-points, 16-point k-mesh for the optics, 115 bands, k·p interpolation between the k-points): 53 s on 4 vCPUs (Intel Xeon).", "r²SCAN single point with independent-particle optics (12 atoms, 64 k-points, 1 k-point for the optics, 47 empty bands): 20 s on 4 vCPUs (Intel Xeon).", "Together these used 7.3 vCPU-minutes."]}}